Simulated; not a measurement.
{"formula": "CuNi2AsO6", "space_group": "R3", "property": "dielectric response", "method": {"name": "r²SCAN+U (U = 2.4 eV on Ni) finite displacements for the vibrations and the Born charges, by forces and Berry phases, and HSE06 perturbation theory for the electronic permittivity, at 0 K, in its magnetic order", "program": "dft", "known_error": "In our tests of this method on magnetic insulators in which HSE06 gave a value, most of them with a U, the electronic permittivity was typically 5% from the measured one (12 crystals, whose mean errors reached 10%), and the static one typically 7% (15, many measured at room temperature, whose mean errors reached 21%)."}, "notes": ["Perturbation theory here doesn't take r²SCAN with spin, so the electronic permittivity is HSE06's, on the same structure.", "The indices and the reflectance, at normal incidence, hold well below the gap and above the vibrations, and the polarisability is by Clausius and Mossotti's relation. A single permittivity is a mean over directions, and the single index and the reflectance follow from the mean electronic permittivity. The principal indices are listed lowest first, and the birefringence is their spread.", "Tensors have x along a and y in the plane of a and b, and a Born tensor is that of the atom at its site's listed position, with a row for each direction of the field. An element's sites are numbered in the structure's order.", "The listed frequencies are harmonic, at Γ and transverse, with each degenerate set given once. Stability away from Γ wasn't calculated.", "The static permittivity is for a cell that keeps its shape, so it leaves out any part from a piezoelectric strain.", "The remaining notes are on the crystal's structure and ground state.", "r²SCAN binds monovalent Cu in oxides too weakly against divalent Cu and the metal, by about 0.1 eV for each Cu atom in our test against measurement. So it makes Cu₂O unstable against CuO and Cu, though the real one is stable.", "r²SCAN+U can choose the wrong magnetic order, or give one to a crystal that really has none."], "caution": "Some of these results are doubtful; see the notes after them.", "values": {"static_permittivity": 18.5, "electronic_permittivity": 9.86, "ionic_permittivity": 8.67, "refractive_index": 3.14, "principal_refractive_indices": [2.939, 3.236, 3.236], "birefringence": 0.297, "reflectance_below_the_gap": 0.267, "electronic_polarisability_Å3_per_formula_unit": 17.1, "static_permittivity_tensor": [[18.1, 0, 0], [0, 18.1, 0], [0, 0, 19.3]], "electronic_permittivity_tensor": [[10.5, 0, 0], [0, 10.5, 0], [0, 0, 8.64]], "born_charges_e": [{"site": "Cu", "mean": 2.37, "tensor": [[1.98, 0.01, 0], [-0.01, 1.98, 0], [0, 0, 3.14]]}, {"site": "Ni1", "mean": 2.06, "tensor": [[1.97, -0.32, 0], [0.32, 1.97, 0], [0, 0, 2.25]]}, {"site": "Ni2", "mean": 1.85, "tensor": [[1.95, -0.23, 0], [0.23, 1.95, 0], [0, 0, 1.64]]}, {"site": "As", "mean": 5.91, "tensor": [[5.74, -3.38, 0], [3.38, 5.74, 0], [0, 0, 6.23]]}, {"site": "O1", "mean": -1.56, "tensor": [[-1.12, 0.85, 0.08], [-0.46, -1.73, 0.32], [-0.22, 0.55, -1.83]]}, {"site": "O2", "mean": -2.5, "tensor": [[-1.64, 0.83, -0.15], [-0.47, -3.26, -0.67], [-0.83, -0.78, -2.59]]}], "infrared_active_frequencies_cm-1": [189, 230, 232, 241, 294, 295, 334, 370, 370, 446, 447, 469, 494, 542, 544, 577, 648, 671], "permittivity_that_each_adds": [0.15, 0.52, 0.4, 0.06, 0.12, 0.99, 0.25, 1.86, 0.78, 0.14, 0.67, 0.7, 1.48, 0.01, 0.12, 0.18, 0.16, 0.1], "other_optical_frequencies_cm-1": [], "highest_polar_longitudinal_frequency_cm-1": 699}, "structure": {"cell": {"a": 4.969, "c": 13.418}, "sites": [["Cu", "3a", 0, 0, 0], ["Ni", "3a", 0, 0, 0.2027], ["Ni", "3a", 0, 0, 0.7102], ["As", "3a", 0, 0, 0.5066], ["O", "9b", 0.0107, 0.7124, 0.5994], ["O", "9b", 0.0356, 0.3349, 0.1075]], "relaxed_in": "r²SCAN+U (U = 2.4 eV on Ni)", "starting_structure": "a calculated one from the Alexandria database"}, "ground_state": {"method": "r²SCAN+U", "program": "dft", "energy_above_hull_meV_per_atom": 72, "magnetic_order": "antiferromagnetic"}, "notes_on_the_results": {"notes": ["Those differ slightly, which adds to the error of any difference between the runs, and can by itself fail a check.", "Of the 8.67 that the ions add to the mean permittivity, 1.86 comes from the vibration at 370 cm⁻¹ (kinetic energy 89% O), 1.48 from that at 494 cm⁻¹ (88% O) and 0.99 from that at 295 cm⁻¹ (43% O, 40% Ni and 10% Cu). The lowest vibration that adds 0.1 or more is at 189 cm⁻¹ (48% Ni, 38% Cu and 11% As), and adds 0.15. The polar vibrations' mean frequency, weighted by what each adds and taken over inverse squares, is 348 cm⁻¹.", "The lowest optical vibration's kinetic energy is 48% Ni, 38% Cu and 11% As, and the highest one's 99% O.", "Where the gap without exact exchange is narrow or closed, as it is here, HSE06's electronic permittivity can be far off.", "Whether it has a gap depends on its magnetic state, since it is a metal in at least one other that was tried.", "A comparison in PBEsol, with a U of 7 eV on Cu and 6.2 eV on Ni, on the crystal relaxed again, gave no result. In PBEsol+U the least direct gap is only 0.25 eV, under our limit of 0.3 eV, below which the response to a field may not be converged. That relaxation, and any run in PBEsol with phonons or Berry phases, count in this record's times, but not in its values.", "The remaining notes are on the crystal's structure and ground state.", "The crystal's relaxation began in space group P1 with 10 atoms in the primitive cell, and ended within 0.03 Å of the higher symmetry of space group R3.", "The crystal has moments on Cu, which has no U, and in our tests on such compounds the gap in r²SCAN+U was typically a third of HSE06's."]}, "run_times": {"this_property": ["r²SCAN+U finite-difference Γ-point phonons with their ground state (20 atoms, 242 k-points, spin-polarised): 26 min on 16 vCPUs (Intel Xeon).", "r²SCAN+U single point with Berry-phase polarisation, 21 runs (20 atoms, 8×8×8 k-mesh, spin-polarised): 16 s to 4.9 min each on 16 vCPUs, summing to 57 min.", "HSE06 single point (20 atoms, 49 k-points, spin-polarised): 4.4 min on 16 vCPUs (Intel Xeon).", "HSE06 DFPT permittivity and Born charges with their ground state (20 atoms, 49 k-points, further k-points of its own for the field's response, spin-polarised): 9.8 min on 32 vCPUs (Intel Xeon).", "PBEsol+U single point, 10 runs (20 atoms, spin-polarised): from 14 s to 2.5 min (both of those: 50 k-points) on 4 vCPUs (Intel Xeon), summing to 9.2 min.", "PBEsol+U search for the lowest filling of the orbitals, 2 runs (20 atoms, 16 k-points, spin-polarised, light settings): 10 to 93 s each on 4 vCPUs (Intel Xeon).", "PBEsol+U relaxation (20 atoms, 108 k-points, spin-polarised, 6 steps): 89 s on 16 vCPUs (Intel Xeon).", "PBEsol+U single point, 2 runs (20 atoms, spin-polarised): 15 s (242 k-points) and 40 s (256 k-points) on 16 vCPUs.", "PBEsol+U single point, 2 runs (20 atoms, 32 k-points, spin-polarised, light settings): 14 to 16 s each on 4 vCPUs (Intel Xeon).", "PBEsol+U single point with band energies, 3 runs (20 atoms, 242 k-points, spin-polarised): from 36 s to 72 s (both of those: bands at 57 k-points) on 16 vCPUs, summing to 2.5 min.", "Together these used 31 vCPU-hours."]}}